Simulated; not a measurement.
{"formula": "NpH2Br6", "space_group": "Pnnm", "property": "magnetic ground state among collinear orders", "method": {"name": "r²SCAN+rVV10", "program": "dft", "known_error": "On compounds of Ce, Yb and the actinides in our tests, it told rightly whether a magnet has a net moment or is an antiferromagnet in 29 of 41, and gave moments to 30 of 43 that have no magnetic order."}, "notes": ["The moments are spins alone, and a site's is that within a sphere whose radius is about 0.4 of its atom's shortest bond.", "A label such as Br1 counts that element's sites, in the structure's order.", "The values with spin–orbit coupling rest on a further run, with no atom moved and the spins started along c. All the others leave it out. A small change in an actinide's spin doesn't show that the coupling matters little.", "A partly filled 5f shell has several states in r²SCAN, and a calculation can end in one that is up to 0.1 eV per atom above the lowest, with another gap and another ranking of the magnetic orders.", "The moments on neptunium are the spins alone, without the orbital moment, which opposes the spin and is usually as large or larger. The real moments on neptunium, and their order, may be quite different, or they may vanish.", "r²SCAN puts the filled 5f levels of neptunium too high and the empty ones too low, so the real gap may be much wider than r²SCAN's, as it was by 1.5 to 2 eV in our tests of three dioxides.", "With spin–orbit coupling a gap in r²SCAN+rVV10 is usually too narrow, so it needn't be nearer the real one than the gap without."], "caution": "Some of these results are doubtful; see the notes after them.", "values": {"magnetic_order": "antiferromagnetic", "kind_of_order_is_decided_in_this_method": true, "net_moment_μB_per_formula_unit": 0.0, "site_moments_μB": {"Np": [2.94, -2.94], "Br1": [0.05, -0.05]}, "with_spin_orbit": {"sizes_of_spin_moments_μB": {"Np": 2.79}}, "without_it_on_the_same_k_points": {"sizes_of_spin_moments_μB": {"Np": 2.94}}, "list_of_orders": [{"order": "the ground state's order (spins opposed in all of the Np–Np pairs at 6.13 Å, none at 6.81 Å and half at 7.57 Å)", "energy_meV_per_magnetic_atom": -135}, {"order": "spins opposed in all of the Np–Np pairs at 6.13 Å, all at 6.81 Å and half at 7.57 Å", "energy_meV_per_magnetic_atom": -0.2}, {"order": "spins opposed in none of the Np–Np pairs at 6.13 Å, none at 6.81 Å and all at 7.57 Å", "energy_meV_per_magnetic_atom": 0.0}, {"order": "parallel spins", "energy_meV_per_magnetic_atom": 0}]}, "structure": {"cell": {"a": 6.137, "b": 6.804, "c": 12.068}, "sites": [["Np", "2a", 0, 0, 0], ["H", "4f", 0, 0.5, 0.3387], ["Br", "4g", 0.2337, 0.3278, 0], ["Br", "8h", 0.2204, 0.3459, 0.3332]], "relaxed_in": "r²SCAN+rVV10", "starting_structure": "a calculated one from the Alexandria database"}, "ground_state": {"method": "r²SCAN+rVV10", "program": "dft", "energy_above_hull_meV_per_atom": 29}, "notes_on_the_results": {"notes": ["By their coarse meshes of k-points, the list's energies can be several meV off.", "The crystal's relaxation began in space group P2_1/c with 18 atoms in the primitive cell, and ended within 0.03 Å of the higher symmetry of space group Pnnm.", "Started from a learned potential's guess instead, DFT relaxes the crystal into another form, with space group P2_1/c and 28.07 Å³ per atom, which is 5 meV per atom lower. That form is antiferromagnetic, with moments of up to 2.94 μB within atomic spheres.", "Spins are opposed in all of the Np–Np pairs at 6.14 Å and in none at 6.80 Å. The spins form (100) layers 3.1 Å apart, two up and two down. With its spins parallel, the net moment is 3.00 μB per formula unit, which counts the spin outside the spheres too.", "This is the lowest state found from 12 collinear starts. The list's distances and energies, per Np, are from rougher runs with fewer k-points, on the structure relaxed from parallel spins. With the two compared states relaxed and with the full k-points, this state lies 1.1 meV per Np below parallel spins. The list leaves out further states, from +135 up.", "In its magnetic order, a distortion shifts atoms by up to 0.08 Å, which is averaged out in the structure that is given. Before that averaging, Np has 6 Br (2 at 2.65, 2 at 2.81 and 2 at 2.88 Å).", "The list's differences are far larger than the final runs', so its states probably have other fillings of the orbitals, and those differences aren't couplings of the spins."]}}